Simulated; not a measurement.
{"formula": "Mg6PdSb2", "space_group": "P-62m", "property": "electric field gradients and quadrupole couplings", "method": {"name": "r²SCAN", "program": "our DFT code", "known_error": "In our tests on 74 crystals, 83 quadrupole couplings of various elements lay typically 10% from the measured ones, and within 25% four times in five, though small ones can be far off."}, "notes": ["The gradients are for atoms at rest. Vzz is the tensor's principal value of largest size. A coupling is the size of eQVzz/h, for the isotope's tabulated quadrupole moment Q (Stone, IAEA, INDC(NDS)-0833, 2021). A site's number counts its element's sites in the structure's order.", "Spin–orbit coupling is left out, which can move the gradients at and beside Sb. In our tests it moved some heavy elements' by next to nothing, and Bi's in Bi₂Se₃ by over half.", "The gradient at Pd is what is left of large parts that cancel. In our repeats of gradients over 0.3 × 10²¹ V/m² that passed our other checks, our DFT code's and VASP's sizes differed by over a quarter at 3 of 36 sites of Pd and 12 of 55 of Pt."], "caution": "Some of these results are doubtful; see the notes after them.", "structure": {"cell": {"a": 7.417, "c": 4.144}, "sites": [["Mg", "3f", 0.3768, 0, 0], ["Mg", "3g", 0.7618, 0, 0.5], ["Pd", "1a", 0, 0, 0], ["Sb", "2d", "1/3", "2/3", 0.5]], "relaxed_in": "r²SCAN", "starting_structure": "a calculated one from the Alexandria database"}, "values": {"sites": {"Mg1": {"Vzz_1e21_V_per_m2": -0.81, "asymmetry": 0.11, "isotope": "25Mg", "quadrupole_coupling_size_MHz": 3.9, "highest_NQR_line_MHz": 1.17}, "Mg2": {"Vzz_1e21_V_per_m2": 0.62, "asymmetry": 0.59, "isotope": "25Mg", "quadrupole_coupling_size_MHz": 2.97, "highest_NQR_line_MHz": 0.84}, "Pd": {"Vzz_1e21_V_per_m2": 6.28, "asymmetry": 0.0, "isotope": "105Pd", "quadrupole_coupling_size_MHz": 100, "highest_NQR_line_MHz": 30.1}, "Sb": {"Vzz_1e21_V_per_m2": -4.71, "asymmetry": 0.0, "Vzz_axis": "along c", "isotope": "121Sb", "quadrupole_coupling_size_MHz": 61.9, "highest_NQR_line_MHz": 18.6}}}, "ground_state": {"method": "r²SCAN", "program": "our DFT code", "energy_above_hull_meV_per_atom": 44, "magnetic_order": "none"}, "notes_on_the_results": {"notes": ["At Sb, a coarser mesh of k-points changes the gradient by 8%.", "By Löwdin's projections, Sb's p orbital along the axis of Vzz holds 1.64 electrons, and the two across it 1.61 each on average. These counts move charge from anions to cations, so they compare only between sites with like neighbours, and to about 0.03 electron. In our tests an imbalance of under 0.2 electron followed the gradient poorly.", "At Mg1, Mg2 and Pd, a coarser mesh of k-points may change the gradient by up to a quarter, or by 0.04 × 10²¹ V/m² where it is small."]}, "run_times": {"this_property": ["Our DFT code, r²SCAN single point with electric field gradients (9 atoms, 2,420 k-points): 19 s on 16 vCPUs (Intel Xeon).", "Our DFT code, r²SCAN single point with electric field gradients (9 atoms, 1,215 k-points): 33 s on 4 vCPUs (AMD EPYC).", "Our DFT code, r²SCAN single point (9 atoms, 588 k-points): 36 s on 4 vCPUs (AMD EPYC).", "Together these used 9.7 vCPU-minutes."]}}